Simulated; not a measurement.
{"formula": "Co2TiSn", "space_group": "P6_3/mmc", "property": "relaxed structure and formation energy", "method": {"name": "r²SCAN", "program": "dft", "known_error": "On magnetic metals in our tests, it missed measured formation enthalpies by 0.08 eV per atom and volumes by 2% on average. Its competing phases and elements may have used any of our builds. Put on one zero, their energies agreed within 0.13 meV per atom in nine of ten, but about one magnetic run in fifty ended in another state."}, "notes": ["A learned potential took the relaxation's first steps, and DFT finished it. No distortion of lower symmetry was looked for, except any that an order of spins or orbitals brings, so the crystal may be unstable against one.", "The values with spin–orbit coupling rest on a further run, with no atom moved and the spins started along c. All the others leave it out.", "The hull is built from a list of measured and predicted phases of these elements, in the same method. Most of those were relaxed by a learned potential and then loosely by DFT, which in a few left the potential's cell as it was.", "In our tests the cohesive energies of 22 transition metals missed by 0.4 eV per atom on average, and a compound carries its elements' errors in proportion.", "The states at the Fermi level are averaged over about 0.1 eV.", "r²SCAN puts the magnetic metals Cr, Fe and Co too low in energy beside many of their compounds, so one that has been made can seem unstable, most of all where that element is among its competing phases. In our tests, the formation energies of CoSb, Co₂P, Zr₂Co, HfCo₂, FeGe, FeSi and Cr₃Si lay about 0.1 to 0.2 eV per atom above measured ones, but those of Pt's alloys with Cr or Fe (CrPt₃, FePt, FePt₃ and Fe₃Pt) lay about as far below. r²SCAN puts grey tin, the reference for Sn, about 0.1 eV per atom too far below white tin, the metal (against the real difference in Mehl et al., arXiv:2010.07168). So a metal's formation energy can be about 0.1 eV too high for each Sn atom, as our fit to measured intermetallics also finds, with a wide scatter. That changes its energy above the hull only where elemental Sn is a competing phase.", "r²SCAN can give a metal moments that are too large, or that the real one lacks, and can choose the wrong order."], "values": {"formation_energy_eV_per_atom": -0.246, "energy_above_hull_meV_per_atom": 128, "cohesive_energy_eV_per_atom": 4.6, "band_gap_eV": 0.0, "states_at_fermi_level_per_eV_per_atom": 0.2, "unenhanced_sommerfeld_coefficient_mJ_per_K2_per_mol_of_atoms": 0.48, "density_g_per_cm3": 8.16, "volume_Å3_per_atom": 14.47, "magnetic_order": "ferromagnetic", "kind_of_order_is_decided_in_this_method": true, "net_moment_μB_per_formula_unit": 2.0, "formation_energy_with_spin_orbit_eV_per_atom": -0.245, "band_gap_with_spin_orbit_eV": 0.0, "states_at_fermi_level_with_spin_orbit_per_eV_per_atom": 0.2, "dimensions_of_bonding": 3, "is_polar": false, "nearest_neighbours_Å": {"Co–Co": 2.26, "Co–Ti": 2.55, "Co–Sn": 2.62}, "neighbours": {"Co": "4 Co (1 at 2.26 and 3 at 2.86 Å), 3 Ti at 2.55 Å and 4 Sn (1 at 2.62 and 3 at 2.69 Å)", "Ti": "6 Co at 2.55 Å and 6 Sn at 3.08 Å", "Sn": "8 Co (2 at 2.62 and 6 at 2.69 Å) and 6 Ti at 3.08 Å"}, "shortest_distances_of_other_pairs_Å": {"Ti–Ti": 3.75}, "lowest_mixture_of_other_formulas": [{"formula": "Ti2Co3Sn2", "space_group": "R3m", "share_of_atoms": 0.875, "formation_energy_eV_per_atom": -0.349, "structure_is_from": "the Materials Project"}, {"formula": "Co", "share_of_atoms": 0.125}], "energy_above_that_mixture_meV_per_atom": 60}, "measured": ["Measured on Co2TiSn (AlCu2Mn type, Fm-3m): density 8.49 g/cm³ (X-ray density).", "Measured on Co2TiSn (Fm-3m): formation enthalpy -154 kJ/mol (powder, 298 K, high-temperature direct synthesis calorimetry).", "Measured on Co2TiSn (Fm-3m): formation enthalpy -154 kJ/mol, or -0.398 eV/atom (powder, 298 K, high-temperature direct synthesis calorimetry).", "Measured on Co2TiSn (L2_1 Heusler, Fm-3m): saturation moment per atom 0.4925 μB (5 K, SQUID magnetometry).", "Measured on Co2TiSn (full Heusler, Fm-3m): saturation moment per atom 0.49 μB.", "Measured on Co2TiSn (Fm-3m): saturation moment per atom 0.49 μB.", "Measured on TiCo2Sn (Fm-3m): volume 14.02 Å³/atom (diffraction).", "Measured on TiCo2Sn (Fm-3m): volume 13.91 Å³/atom (diffraction)."], "structure": {"cell": {"a": 4.224, "c": 7.495}, "sites": [["Co", "4f", "1/3", "2/3", 0.5991], ["Ti", "2a", 0, 0, 0], ["Sn", "2c", "1/3", "2/3", 0.25]], "relaxed_in": "r²SCAN", "before_relaxation": {"source": "a calculated one from the Open Quantum Materials Database", "space_group": "P6_3/mmc", "cell": {"a": 4.14, "c": 7.689}, "sites": [["Co", "4f", "1/3", "2/3", 0.5924], ["Ti", "2a", 0, 0, 0], ["Sn", "2c", "1/3", "2/3", 0.25]]}}, "notes_on_the_results": {"notes": ["The formation energy is relative to ferromagnetic fcc Co (lower in r²SCAN than its usual form), ω-Ti (lower in r²SCAN than its usual form) and grey Sn.", "The crystal lies 128 meV per atom above another structure of this formula, a measured one (COD 1525529) in space group Fm-3m. That structure has a formation energy of −0.373 eV per atom and 13.9 Å³ per atom, and is listed with 4 atoms in its primitive cell. On its own mesh of k-points, that structure's gap is zero in r²SCAN.", "It has no gap, as the valence and conduction bands overlap, by at least 0.67 eV.", "With spin–orbit coupling it has no gap, as the valence and conduction bands, of both spins together, overlap by at least 0.67 eV. Without it there is none, as they overlap by at least 0.67 eV. The two overlaps come from different k-points, so a change in them needn't all be the coupling's."]}, "run_times": {"relaxation_and_ground_state": ["The learned potential PET-OMat, first guess at the structure, which DFT may not use (8 atoms): 8 s on 4 vCPUs (Intel Xeon).", "r²SCAN single point, 9 runs (8 atoms): from 7 s (486 k-points, light settings) to 25 s (864 k-points, spin-polarised, light settings) on 4 vCPUs, summing to 2.3 min.", "r²SCAN single point, 7 runs (spin-polarised): from 8 s (16 atoms, 300 k-points, light settings) to 54 s (32 atoms, 252 k-points) on 16 vCPUs, summing to 3.0 min.", "r²SCAN relaxation, 4 runs (spin-polarised): from 13 s (8 atoms, 405 k-points, 6 steps) to 97 s (32 atoms, 96 k-points, 6 steps) on 16 vCPUs (Intel Xeon), summing to 2.8 min.", "r²SCAN relaxation (8 atoms, 405 k-points, 5 steps): 8 s on 4 vCPUs (AMD EPYC).", "r²SCAN single point with band energies, 3 runs (8 atoms, 1,008 k-points, spin-polarised): from 11 s (bands at 490 k-points) to 14 s (bands at 168 k-points) on 16 vCPUs, summing to 36 s.", "r²SCAN single point with band energies, 2 runs (8 atoms, 1,008 k-points, spin-polarised): 12 s (bands at 5 k-points) and 24 s (bands at 14 k-points) on 4 vCPUs.", "r²SCAN single point with density of states (8 atoms, 196 k-points, 1,568-point k-mesh for the density of states, spin-polarised): 12 s on 4 vCPUs (AMD EPYC).", "r²SCAN+SOC single point with density of states (8 atoms, 196 k-points, 1,568-point k-mesh for the density of states): 32 s on 16 vCPUs (Intel Xeon).", "r²SCAN+SOC single point with band energies (8 atoms, 196 k-points, bands at 18 k-points): 34 s on 4 vCPUs (Intel Xeon).", "Together these used 2.1 vCPU-hours."]}}